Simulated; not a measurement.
{"series": "dissociative adsorption, as the crystal changes (reaction: CBr₄(g) → CBr₃* + Br*; face: (11-20); cover of the other sites: none; site: two bonded surface atoms)", "what_changes": "the crystal", "about": "These values are gathered from the members' own records, and the series may have further members that aren't given here. A pair of members is compared in the methods that have both. The methods disagree on it if two put it in opposite orders, each by more than any stated margin, and it's otherwise too close to tell if one is within that margin. Signs are counted likewise. A percentage is null where the mean size is within the margin. Agreement between methods doesn't show that they're right.", "quantities": [{"quantity": "the adsorption energy, in eV", "methods_and_checks": ["Plane-wave PAW DFT on slabs in VASP 6.6.1, with no zero-point terms. A learned potential proposed the structures, r²SCAN+rVV10 converged them, and any other method is a single point on those. This sort of step missed our check against measurements. Against 3 measured activation energies of hydrides' and HCl's sticking on Si(001) and Ge(001), with zero-point terms added and the lowest of our mechanisms for each, r²SCAN+rVV10 was off by 0.33 eV on average (98% of their mean size), and too low in each. On the same structures the error was 0.26 eV (77%) in HSE06-D3(BJ), 0.21 eV (62%) in rev-vdW-DF2, 0.19 eV (57%) in RPBE. An apparent activation energy of sticking is only a rough measure of the saddle's energy from the gas. These checks, and any counts of repeated searches, are from calculations in our DFT code, another code. On our DFT code's structures for 81 cases, VASP's barriers and energies differed from that code's by a mean 0.016 eV in r²SCAN+rVV10 (1.4% of their mean size), by 0.009 eV or less in HSE06-D3(BJ) and RPBE (under 1%), and by 0.031 eV in rev-vdW-DF2 (3%). In the 38 quickest of 64 cases that were repeated whole, r²SCAN+rVV10's values differed by a median 0.013 eV (1%). But three of those searches ended with another path or site, and had values up to fourfold, or 1.5 eV, apart. RPBE has no dispersion term, so can put a state that dispersion binds, as it does a large adsorbed molecule, far too high. The methods' agreement is therefore also counted without it."], "members": [{"member": "AlN, at two bonded surface atoms (bare Al and bare N)", "r²SCAN+rVV10": -1.1, "HSE06-D3(BJ)": -1.24, "rev-vdW-DF2": -1.07, "RPBE": 0.08}, {"member": "GaN, at two bonded surface atoms (bare Ga and bare N)", "note": "Its own record lists a doubt. Its reaction energy is for the product in which CBr₃ goes to the Ga atom and Br to the N atom, and its other values are for a path on which CBr₃ goes to the N atom and Br to the Ga atom.", "r²SCAN+rVV10": -0.96, "HSE06-D3(BJ)": -1.06, "rev-vdW-DF2": -0.86, "RPBE": 0.26}], "agreement": {"margin": 0.03, "all methods but RPBE": {"on_each_member's_sign": {"agree": 2, "disagree": 0}, "on_each_pair's_order": {"agree": 1, "disagree": 0}}, "all methods": {"on_each_member's_sign": {"agree": 0, "disagree": 2}, "on_each_pair's_order": {"agree": 1, "disagree": 0}}, "HSE06-D3(BJ) against r²SCAN+rVV10": {"on_each_member's_sign": {"agree": 2, "disagree": 0}, "on_each_pair's_order": {"agree": 1, "disagree": 0}, "mean_difference": -0.12, "mean_absolute_difference_as_percent_of_the_mean_size": 11.7, "mean_absolute_difference_in_changes_between_members_as_percent_of_their_mean_size": 28.6}, "rev-vdW-DF2 against r²SCAN+rVV10": {"on_each_member's_sign": {"agree": 2, "disagree": 0}, "on_each_pair's_order": {"agree": 1, "disagree": 0}, "mean_difference": 0.065, "mean_absolute_difference_as_percent_of_the_mean_size": 6.3, "mean_absolute_difference_in_changes_between_members_as_percent_of_their_mean_size": 50.0}, "RPBE against r²SCAN+rVV10": {"on_each_member's_sign": {"agree": 0, "disagree": 2}, "on_each_pair's_order": {"agree": 1, "disagree": 0}, "mean_difference": 1.2, "mean_absolute_difference_as_percent_of_the_mean_size": 116.5, "mean_absolute_difference_in_changes_between_members_as_percent_of_their_mean_size": 28.6}}}]}